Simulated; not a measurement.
{"material": "Ni₂In on Ge(001)", "family": "metallic compounds on silicon and germanium", "design": {"semiconductor": "Ge", "face": "(001)", "contact": "Ni2In"}, "name": "Ni₂In on Ge(001)", "semiconductor": "Ge", "semiconductor_face": "(001)", "contact": "Ni2In", "contact_structure": "relaxed from COD 7063465", "contact_space_group": "P6_3/mmc", "spin": "none, so any magnetic order is left out", "terminating_element": null, "segregated_element": null, "method": "Periodic cells of alternating semiconductor and contact, each with two interfaces and its own orientation of the contact, which takes the strain. The learned potential PET-MAD chose each cell's endings and arrangement. Our DFT code then relaxed all but the semiconductor's middle in r²SCAN (PAW, 480 eV). A barrier joins r²SCAN's Fermi level to the bulk's HSE06 band edges through the electrostatic potential in that middle, with spin–orbit coupling in the valence edge. It and the interface energy are means of the cell's two interfaces. The interface energy is against the bulk semiconductor and a bulk supercell of the strained contact that is free to distort, at the chemical potentials given, which are in the middle of any range that is left free, and against the pure element for any added atoms. That supercell has the area in which the cell was searched, and is at least 8 Å thick. The interface energy with no reservoir has each cell at the potentials that favour it least, of those that the two crystals allow. A relaxation has settled once its forces are under 0.12 eV/Å and the next step promises under 0.03 eV, or once they are under 0.35 eV/Å and two steps have gained under 0.03 eV.", "check_against_measurements": {"summary": "This method failed its comparison with measurements on such contacts. Against published barriers of 12 compound contacts on Si and Ge, half of them sputtered nitrides and most with one reading, it was 0.30 eV off (root mean square). The difference between two contacts was 0.36 eV off, which is worse than the 0.26 eV of predicting none, and had the right sign in only 7 of 18 pairs that differ by 0.2 eV or more. Three of the nitrides, including the worst miss, had an amorphous layer at the interface, which the calculation lacks, but it fails without them too. SiGe and interface energies are unchecked. So these values are this method's, and aren't known to be a real contact's.", "properties": {}}, "known_limit": "In the comparison with measurements, six of the seven contacts on Ge whose electron barriers were calculated under 0.35 eV measure 0.49 to 0.60 eV. So a low calculated electron barrier on Ge, or a high one for holes, is probably not a real contact's.", "notes": ["every interface is clean and at 0 K; the search lets the outer 3 to 4 Å of each crystal mix, which for a reactive metal can take up most or all of the contact, as that may be only 11 Å thick", "the search is short and can miss the lowest arrangement, and the barriers have no image lowering or band bending", "the k-mesh is shifted to leave out the zone's centre, so states at a band's very edge aren't sampled; a negative barrier means that the Fermi level lies in the band, and its size is rough", "VASP supplied the band edges' small steps from the k-mesh to the true extrema, and the spin–orbit shift"], "caution": "Some of these results are doubtful; see the notes after them.", "electron_barrier_eV": 0.61, "hole_barrier_eV": 0.04, "hse06_band_gap_eV": 0.65, "interface_energy_J_per_m2": 0.28, "interface_energy_with_no_reservoir_J_per_m2": 0.29, "values_are": "means over the cells", "cells_without_a_result": 0, "barrier_standard_error_eV": 0.14, "barrier_standard_error_is": "from the 0.14 eV by which such a contact's cells usually scatter", "chemical_potentials_against_the_elements_eV": {"Ge": 0.0, "Ni": -0.01, "In": -0.02}, "cells": [{"contact_face": "(10-11)", "contact_strains_percent": [-0.3, -0.8], "area_angstrom2": 80.5, "formula": "Ge90In30Ni52", "electron_barrier_eV": 0.61, "hole_barrier_eV": 0.04, "interface_energy_J_per_m2": 0.28, "rough_electron_barriers_at_the_semiconductors_upper_and_lower_faces_from_the_field_in_its_middle_eV": [0.54, 0.68], "k_mesh": [4, 4, 1], "largest_force_eV_per_angstrom": 0.035, "relaxation_settled": true, "thickest_mixed_layer_angstrom": 1.6, "contact_atoms": 82, "contact_atoms_over_3.6_angstrom_from_the_semiconductors": 47, "structure_from_the_learned_potential": {"lattice_angstrom": [[4.013, 8.027, 0.0], [-8.027, 4.013, 0.0], [0.55, -3.307, 40.204]], "species": ["Ni", "Ni", "Ni", "In", "In", "In", "Ni", "Ni", "Ni", "Ni", "Ni", "In", "Ni", "In", "In", "Ni", "Ni", "Ni", "Ni", "Ni", "Ge", "In", "Ni", "In", "In", "Ge", "Ge", "Ni", "Ge", "Ge", "Ge", "Ge", "Ge", "Ge", "Ge", "Ge", "Ge", "Ge", "Ge", "Ge", "Ge", "Ge", "Ge", "Ge", "Ge", "Ge", "Ge", "Ge", "Ge", "Ge", "Ge", "Ge", "Ge", "Ge", "Ge", "Ge", "Ge", "Ge", "Ge", "Ge", "Ge", "Ge", "Ge", "Ge", "Ge", "Ge", "Ge", "Ge", "Ge", "Ge", "Ge", "Ge", "Ge", "Ge", "Ge", "Ge", "Ge", "Ge", "Ge", "Ge", "Ge", "Ge", "Ge", "Ge", "Ge", "Ge", "Ge", "Ge", "Ge", "Ge", "Ge", "Ge", "Ge", "Ge", "Ge", "Ge", "Ge", "Ge", "Ge", "Ge", "Ge", "Ge", "Ge", "Ge", "Ge", "Ge", "Ge", "Ge", "Ge", "Ge", "Ge", "Ge", "Ge", "In", "Ge", "In", "Ni", "In", "Ni", "Ni", "Ni", "Ge", "Ni", "Ni", "In", "In", "In", "Ni", "Ni", "Ni", "Ni", "Ni", "Ni", "In", "In", "In", "In", "In", "In", "Ni", "Ni", "Ni", "Ni", "Ni", "Ni", "Ni", "Ni", "Ni", "Ni", "Ni", "Ni", "In", "In", "In", "Ni", "Ni", "Ni", "In", "In", "In", "Ni", "Ni", "Ni", "Ni", "Ni", "Ni", "Ni", "Ni", "Ni", "In", "In", "In"], "cartesian_positions_angstrom": [[-6.102, 8.412, -16.78], [-1.95, 2.919, -16.797], [-2.001, 9.733, -16.52], [-4.416, 4.166, -16.05], [-0.678, 5.309, -16.338], [-4.496, 10.624, -16.325], [2.718, 8.847, -15.4], [-1.339, 7.582, -15.174], [-6.753, 4.014, -14.885], [-2.524, 5.346, -14.413], [1.178, 6.655, -15.022], [-6.493, 8.104, -14.308], [-5.058, 5.886, -13.774], [-2.058, 2.828, -14.152], [-2.221, 9.675, -13.884], [0.281, 1.887, -13.625], [0.384, 8.781, -13.675], [-2.913, 7.364, -13.167], [-4.415, 3.47, -13.467], [-0.552, 4.355, -12.782], [-0.513, 6.628, -13.258], [2.836, 7.678, -13.194], [1.612, 5.689, -12.306], [-6.5, 4.177, -12.173], [-3.218, 5.041, -11.908], [-4.863, 7.662, -12.021], [0.037, 9.977, -11.647], [-3.94, 9.82, -11.689], [-0.118, 2.57, -11.343], [-0.009, 5.342, -10.75], [-2.103, 9.935, -10.254], [-5.988, 6.285, -10.077], [-2.098, 2.045, -9.994], [2.409, 6.05, -10.047], [-2.107, 5.946, -9.705], [-5.985, 4.023, -8.744], [2.04, 8.045, -8.623], [-2.027, 8.103, -8.539], [2.031, 4.123, -8.477], [-2.062, 3.919, -8.37], [-7.979, 4.053, -7.206], [0.029, 8.011, -7.162], [-4.112, 3.991, -7.089], [-3.997, 8.049, -7.061], [0.012, 4.008, -7.056], [-0.015, 10.004, -5.688], [-4.021, 6.013, -5.677], [-4.002, 10.086, -5.699], [0.017, 1.987, -5.682], [-0.003, 6.033, -5.679], [2.007, 6.02, -4.257], [-2.007, 2.007, -4.257], [-2.007, 6.02, -4.257], [-2.007, 10.033, -4.257], [-6.02, 6.02, -4.257], [2.007, 8.027, -2.838], [-2.007, 4.013, -2.838], [-2.007, 8.027, -2.838], [-6.02, 4.013, -2.838], [-6.02, 8.027, -2.838], [-4.013, 8.027, -1.419], [0.0, 0.0, -1.419], [0.0, 4.013, -1.419], [0.0, 8.027, -1.419], [-4.013, 4.013, -1.419], [-4.013, 10.033, 0.0], [0.0, 2.007, 0.0], [0.0, 6.02, 0.0], [0.0, 10.033, 0.0], [-4.013, 6.02, 0.0], [-2.007, 6.02, 1.419], [-2.007, 10.033, 1.419], [-6.02, 6.02, 1.419], [2.007, 6.02, 1.419], [-2.007, 2.007, 1.419], [-2.007, 8.027, 2.838], [-6.02, 4.013, 2.838], [-6.02, 8.027, 2.838], [2.007, 8.027, 2.838], [-2.007, 4.013, 2.838], [0.0, 4.013, 4.257], [0.0, 8.027, 4.257], [-4.013, 4.013, 4.257], [-4.013, 8.027, 4.257], [0.0, 0.0, 4.257], [-0.016, 6.024, 5.681], [0.009, 10.035, 5.69], [-4.021, 6.015, 5.693], [-4.025, 10.032, 5.674], [0.001, 2.005, 5.678], [-2.017, 10.035, 7.09], [1.992, 6.03, 7.095], [-1.987, 2.023, 7.12], [-6.035, 5.973, 7.119], [-2.015, 6.016, 7.125], [1.946, 3.999, 8.481], [-2.01, 8.047, 8.517], [2.086, 8.038, 8.532], [-2.018, 4.018, 8.584], [-6.034, 3.963, 8.583], [0.053, 8.087, 9.884], [-4.08, 8.05, 9.866], [0.001, 3.991, 10.009], [-4.036, 3.949, 10.037], [-3.994, 11.993, 10.084], [-0.008, 6.105, 11.3], [-4.197, 6.076, 11.315], [-4.206, 9.922, 11.434], [0.014, 1.996, 11.502], [0.089, 9.946, 11.538], [-2.116, 6.318, 12.543], [-6.067, 6.39, 12.972], [-1.884, 1.628, 13.066], [-2.005, 9.039, 13.007], [1.456, 6.224, 13.34], [-4.002, 3.846, 13.686], [-4.385, 9.734, 13.685], [-0.934, 4.555, 14.14], [1.604, 4.166, 14.483], [2.5, 7.921, 14.651], [-1.69, 7.004, 14.762], [-3.166, 11.405, 14.627], [-5.694, 5.139, 14.926], [-2.324, 2.674, 15.225], [-4.168, 7.356, 15.19], [0.101, 8.737, 15.267], [0.11, 2.058, 15.612], [0.69, 6.224, 15.631], [-3.093, 5.072, 15.894], [-4.877, 9.837, 16.077], [-4.724, 3.147, 16.194], [-0.688, 4.277, 16.622], [-7.231, 3.845, 16.894], [2.278, 7.917, 17.442], [-1.436, 6.589, 17.415], [-5.295, 5.392, 17.558], [-2.434, 9.341, 16.683], [-2.781, 3.373, 17.944], [1.546, 4.85, 17.902], [-4.111, 7.717, 17.876], [-0.044, 9.128, 17.877], [-0.094, 2.407, 18.141], [-5.624, 2.89, 18.647], [-0.772, 4.652, 19.082], [-3.998, 10.116, 18.606], [-3.261, 5.797, 19.281], [0.399, 7.127, 19.306], [-7.486, 4.431, 19.326], [-6.072, 6.847, 19.491], [-2.074, 8.42, 19.14], [-1.948, 1.43, 19.473], [-4.085, 7.977, 20.568], [-0.262, 9.469, 20.54], [-0.191, 2.766, 20.812], [-2.787, 10.383, 20.791], [-2.692, 3.686, 20.617], [1.219, 5.052, 20.714], [-5.274, 4.655, 20.68], [-1.35, 6.214, 21.003], [2.658, 7.221, 20.636], [-3.427, 5.438, 22.239], [0.542, 7.458, 22.072], [-7.56, 4.486, 21.926], [-1.991, 8.518, 22.375], [-2.161, 1.645, 22.135], [-5.984, 7.114, 22.153], [-4.672, 9.516, 22.416], [-4.316, 3.046, 22.495], [-1.48, 4.067, 22.697], [-2.693, 10.748, 23.677], [-3.291, 4.099, 24.557], [0.973, 5.291, 23.474]]}, "structure_relaxed_in_r2scan": {"lattice_angstrom": [[4.013, 8.027, 0.0], [-8.027, 4.013, 0.0], [0.557, -3.325, 40.176]], "species": ["Ni", "Ni", "Ni", "In", "In", "In", "Ni", "Ni", "Ni", "Ni", "Ni", "In", "Ni", "In", "In", "Ni", "Ni", "Ni", "Ni", "Ni", "Ge", "In", "Ni", "In", "In", "Ge", "Ge", "Ni", "Ge", "Ge", "Ge", "Ge", "Ge", "Ge", "Ge", "Ge", "Ge", "Ge", "Ge", "Ge", "Ge", "Ge", "Ge", "Ge", "Ge", "Ge", "Ge", "Ge", "Ge", "Ge", "Ge", "Ge", "Ge", "Ge", "Ge", "Ge", "Ge", "Ge", "Ge", "Ge", "Ge", "Ge", "Ge", "Ge", "Ge", "Ge", "Ge", "Ge", "Ge", "Ge", "Ge", "Ge", "Ge", "Ge", "Ge", "Ge", "Ge", "Ge", "Ge", "Ge", "Ge", "Ge", "Ge", "Ge", "Ge", "Ge", "Ge", "Ge", "Ge", "Ge", "Ge", "Ge", "Ge", "Ge", "Ge", "Ge", "Ge", "Ge", "Ge", "Ge", "Ge", "Ge", "Ge", "Ge", "Ge", "Ge", "Ge", "Ge", "Ge", "Ge", "Ge", "Ge", "Ge", "In", "Ge", "In", "Ni", "In", "Ni", "Ni", "Ni", "Ge", "Ni", "Ni", "In", "In", "In", "Ni", "Ni", "Ni", "Ni", "Ni", "Ni", "In", "In", "In", "In", "In", "In", "Ni", "Ni", "Ni", "Ni", "Ni", "Ni", "Ni", "Ni", "Ni", "Ni", "Ni", "Ni", "In", "In", "In", "Ni", "Ni", "Ni", "In", "In", "In", "Ni", "Ni", "Ni", "Ni", "Ni", "Ni", "Ni", "Ni", "Ni", "In", "In", "In"], "cartesian_positions_angstrom": [[-6.083, 8.407, -16.736], [-1.958, 2.932, -16.777], [-2.007, 9.754, -16.506], [-4.406, 4.151, -16.021], [-0.693, 5.311, -16.294], [-4.502, 10.626, -16.31], [2.71, 8.835, -15.373], [-1.323, 7.588, -15.172], [-6.745, 3.979, -14.925], [-2.532, 5.323, -14.397], [1.189, 6.632, -15.022], [-6.503, 8.091, -14.265], [-5.078, 5.896, -13.81], [-2.058, 2.824, -14.143], [-2.222, 9.669, -13.858], [0.28, 1.855, -13.647], [0.383, 8.771, -13.659], [-2.91, 7.343, -13.171], [-4.417, 3.469, -13.441], [-0.581, 4.344, -12.753], [-0.517, 6.614, -13.257], [2.833, 7.679, -13.152], [1.602, 5.697, -12.3], [-6.492, 4.173, -12.176], [-3.228, 5.035, -11.88], [-4.834, 7.676, -12.003], [0.026, 9.971, -11.626], [-3.942, 9.836, -11.664], [-0.1, 2.547, -11.344], [-0.028, 5.368, -10.746], [-2.102, 9.924, -10.221], [-5.975, 6.266, -10.065], [-2.083, 2.035, -9.999], [2.387, 6.029, -10.034], [-2.114, 5.958, -9.69], [-5.979, 3.998, -8.725], [2.022, 8.03, -8.614], [-2.036, 8.108, -8.511], [2.037, 4.097, -8.456], [-2.053, 3.91, -8.374], [-7.988, 4.048, -7.206], [0.021, 8.011, -7.145], [-4.099, 3.995, -7.084], [-3.999, 8.051, -7.04], [0.013, 4.005, -7.056], [-0.013, 10.008, -5.685], [-4.019, 6.012, -5.669], [-4.004, 10.09, -5.692], [0.02, 1.981, -5.683], [-0.007, 6.03, -5.677], [2.007, 6.02, -4.257], [-2.007, 2.007, -4.257], [-2.007, 6.02, -4.257], [-2.007, 10.033, -4.257], [-6.02, 6.02, -4.257], [2.007, 8.027, -2.838], [-2.007, 4.013, -2.838], [-2.007, 8.027, -2.838], [-6.02, 4.013, -2.838], [-6.02, 8.027, -2.838], [-4.013, 8.027, -1.419], [0.0, 0.0, -1.419], [0.0, 4.013, -1.419], [0.0, 8.027, -1.419], [-4.013, 4.013, -1.419], [-4.013, 10.033, 0.0], [0.0, 2.007, 0.0], [0.0, 6.02, 0.0], [0.0, 10.033, 0.0], [-4.013, 6.02, 0.0], [-2.007, 6.02, 1.419], [-2.007, 10.033, 1.419], [-6.02, 6.02, 1.419], [2.007, 6.02, 1.419], [-2.007, 2.007, 1.419], [-2.007, 8.027, 2.838], [-6.02, 4.013, 2.838], [-6.02, 8.027, 2.838], [2.007, 8.027, 2.838], [-2.007, 4.013, 2.838], [0.0, 4.013, 4.257], [0.0, 8.027, 4.257], [-4.013, 4.013, 4.257], [-4.013, 8.027, 4.257], [0.0, 0.0, 4.257], [-0.016, 6.025, 5.676], [0.007, 10.036, 5.687], [-4.023, 6.014, 5.689], [-4.028, 10.032, 5.67], [-0.0, 2.007, 5.675], [-2.024, 10.039, 7.081], [1.988, 6.033, 7.088], [-1.991, 2.028, 7.115], [-6.036, 5.985, 7.112], [-2.014, 6.012, 7.116], [1.952, 4.01, 8.474], [-2.017, 8.046, 8.499], [2.071, 8.041, 8.522], [-2.021, 4.024, 8.577], [-6.043, 3.97, 8.56], [0.033, 8.082, 9.866], [-4.074, 8.052, 9.86], [0.002, 3.991, 9.994], [-4.049, 3.965, 10.007], [-3.999, 12.004, 10.063], [-0.025, 6.102, 11.281], [-4.206, 6.08, 11.301], [-4.203, 9.933, 11.431], [0.018, 2.008, 11.493], [0.086, 9.956, 11.506], [-2.131, 6.289, 12.53], [-6.056, 6.37, 12.962], [-1.887, 1.62, 13.045], [-1.989, 9.04, 13.019], [1.475, 6.212, 13.273], [-3.985, 3.818, 13.685], [-4.369, 9.727, 13.694], [-0.931, 4.529, 14.099], [1.607, 4.164, 14.459], [2.47, 7.914, 14.62], [-1.706, 6.993, 14.748], [-3.196, 11.431, 14.617], [-5.672, 5.111, 14.922], [-2.304, 2.653, 15.225], [-4.176, 7.369, 15.202], [0.086, 8.731, 15.265], [0.136, 2.071, 15.614], [0.698, 6.215, 15.596], [-3.087, 5.086, 15.883], [-4.858, 9.832, 16.091], [-4.698, 3.13, 16.213], [-0.672, 4.3, 16.585], [-7.221, 3.851, 16.9], [2.277, 7.933, 17.404], [-1.424, 6.592, 17.411], [-5.289, 5.398, 17.546], [-2.425, 9.352, 16.71], [-2.746, 3.375, 17.921], [1.551, 4.854, 17.894], [-4.1, 7.723, 17.882], [-0.039, 9.134, 17.882], [-0.104, 2.412, 18.127], [-5.601, 2.908, 18.68], [-0.755, 4.654, 19.067], [-3.992, 10.124, 18.64], [-3.274, 5.797, 19.278], [0.427, 7.133, 19.301], [-7.49, 4.437, 19.326], [-6.072, 6.847, 19.491], [-2.055, 8.388, 19.181], [-1.964, 1.4, 19.47], [-4.094, 7.965, 20.574], [-0.254, 9.473, 20.541], [-0.204, 2.764, 20.794], [-2.784, 10.39, 20.807], [-2.707, 3.674, 20.598], [1.225, 5.059, 20.723], [-5.276, 4.666, 20.677], [-1.347, 6.203, 20.978], [2.669, 7.227, 20.669], [-3.42, 5.43, 22.219], [0.52, 7.459, 22.053], [-7.536, 4.518, 21.929], [-1.989, 8.518, 22.347], [-2.166, 1.651, 22.151], [-6.002, 7.086, 22.157], [-4.658, 9.493, 22.416], [-4.347, 3.044, 22.486], [-1.457, 4.097, 22.662], [-2.712, 10.743, 23.686], [-3.263, 4.043, 24.536], [0.99, 5.298, 23.475]]}}], "notes_on_the_results": {"notes": ["at this strain the contact's ideal crystal is unstable, and distorts in the cell as it does in the bulk; the interface energy is rough, since a thin film needn't distort just as that bulk does, and each 0.03 eV an atom between them is worth about 0.2 J/m², or 24% of a typical 1 J/m²", "at hole barriers under 0.02 eV the Fermi level is inside r²SCAN's own valence band, whose holes may hold the barrier up", "in its cell the two crystals have mixed, so the interface isn't abrupt: the barrier there is that of the mixed layer found, and not of the contact's own crystal and face, and the interface energy includes the heat of that reaction, as far as this thin cell and short search let it go"]}, "run_times": ["structure search with the learned potential PET-MAD (172 atoms): 713 s on 16 vCPUs (AMD EPYC).", "r²SCAN relaxation in our DFT code (172 atoms): 331 s on 16 vCPUs (AMD EPYC).", "r²SCAN single point in our DFT code (172 atoms): 484 s on 60 vCPUs (AMD EPYC).", "relaxation of the strained bulk contact with the learned potential PET-MAD (6 atoms): 21 s on 4 vCPUs (AMD EPYC).", "relaxations of a shaken bulk supercell with the learned potential PET-MAD (72 atoms): 58 s on 16 vCPUs (AMD EPYC).", "r²SCAN relaxation of a bulk supercell of the contact in our DFT code (72 atoms): 104 s on 16 vCPUs (Intel Xeon).", "r²SCAN single point of a bulk supercell of the contact in our DFT code, 2 runs (72 atoms): 23 to 199 s each on 16 vCPUs (AMD EPYC, Intel Xeon).", "r²SCAN single points of the bulk references in our DFT code (6 atoms): 6 s on 16 vCPUs (Intel Xeon)."]}